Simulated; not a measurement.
{"formula": "NdOCl", "space_group": "P4/nmm", "property": "point defect", "of": {"defect": "C on O's site"}, "method": {"name": "HSE06 supercell at one k-point, with the atoms held where r²SCAN left them after a search in PBEsol, and corrected for its size", "program": "VASP 6.6.1, with our DFT code for the band gap and the permittivities, and pydefect 0.10.1 for the correction"}, "notes": ["Charges from +4 to −2 were calculated, in a supercell of 48 atoms whose images lie 10.6 Å apart. There, at one mean-value k-point, away from Γ, VASP relaxed 22 defect structures with PBEsol, and then, with r²SCAN, the best at each charge that the defect held. A relaxation stops, often at its first step in the second functional, once it is predicted to gain under 4 meV more in the first or 8 meV in the second, and that gain is counted. One that runs out of steps may have up to 50 meV left. The size correction (after Kumagai and Oba) uses a static permittivity of 10.1 to 15.4 by axis.", "The remaining notes are on the crystal's structure and ground state.", "Nd is calculated as trivalent, with its 4f electrons held in the core, so their moment and levels are left out. Its PAW file is pslibrary's, regenerated with an added f projector that was set by agreement with VASP.", "The gap in r²SCAN is usually too narrow, but the 4f levels that are left out, above all Pr's and Tb's, can really lie inside a wide gap, and make the real one narrower still."], "caution": "Some of these results are doubtful; see the notes after them.", "values": {"host_band_gap_eV": 6.07, "stable_charges": [4, 2, 1, -1, -2], "further_charges_may_be_stable": true, "transition_levels": [{"charges": "+4/+2", "above_valence_band_eV": 2.33, "below_conduction_band_eV": 3.74}, {"charges": "+2/+1", "above_valence_band_eV": 2.93, "below_conduction_band_eV": 3.14}, {"charges": "+1/-1", "above_valence_band_eV": 3.43, "below_conduction_band_eV": 2.64}, {"charges": "-1/-2", "above_valence_band_eV": 3.82, "below_conduction_band_eV": 2.25}]}, "structure": {"origin_choice": 2, "cell": {"a": 4.051, "c": 6.805}, "sites": [["Nd", "2c", 0.25, 0.25, 0.1739], ["O", "2a", 0.75, 0.25, 0], ["Cl", "2c", 0.25, 0.25, 0.6284]], "relaxed_in": "r²SCAN", "starting_structure": "a measured one from the Crystallography Open Database"}, "ground_state": {"method": "r²SCAN", "program": "our DFT code", "energy_above_hull_meV_per_atom": 0, "magnetic_order_without_4f_moments": "none"}, "notes_on_the_results": {"notes": ["VASP then ran HSE06 on seven of the defect's structures and on the perfect cell, with the atoms held. Those are the states that were stable in r²SCAN or might become so, and the hybrid hasn't tested any other charge. The valence-band top is the perfect cell's highest level, moved by r²SCAN's step from its k-point to the true top, and the gap of 6.1 eV is HSE06's by our DFT code. The 4f electrons of Nd are held in the core, so any band edge, level or trapping that they would bring is left out.", "As the Fermi level rises through the gap, the defect's charge goes from +4 to +2, then +1, then −1, then −2. (+4/+2) lies 2.33 eV above the valence-band top and 3.74 eV below the conduction-band bottom. It takes more than one electron at once, but there the charge +3 lies 0.07 eV higher, so near that a negative U isn't shown. (+2/+1) lies 2.93 eV above the valence-band top and 3.14 eV below the conduction-band bottom. (+1/−1) lies 3.43 eV above the valence-band top and 2.64 eV below the conduction-band bottom. It takes more than one electron at once, but there the charge 0 lies 0.10 eV higher, so near that a negative U isn't shown. (−1/−2) lies 3.82 eV above the valence-band top and 2.25 eV below the conduction-band bottom.", "Counting from the valence-band top, the study from r²SCAN's energies, in the same gap, has (+4/+3) at 2.11 eV; (+3/+2) at 2.32 eV; (+2/+1) at 2.90 eV; (+1/0) at 3.38 eV; (0/−1) at 3.45 eV; (−1/−2) at 3.99 eV.", "At a charge of −2, it has 4 Nd at 2.29 Å, where O had 4 Nd at 2.35 Å. At a charge of −1, with one unpaired electron and 59% of the atoms' spin on one C, it has 4 Nd at 2.31 to 2.38 Å, where O had 4 Nd at 2.35 Å. At a charge of +1, with one unpaired electron and 52% of the atoms' spin on one C, it has 1 O at 1.41 Å and 2 Nd at 2.42 Å, where O had 4 Nd at 2.35 Å (of which 2 Nd are now 2.63 Å away), and lies 0.5 Å off the site, and one O atom has moved 0.9 Å towards the defect's site. At a charge of +2, it has 1 O at 1.30 Å and 2 Nd at 2.44 Å, where O had 4 Nd at 2.35 Å (of which 2 Nd are now 2.86 Å away), and lies 0.7 Å off the site, and one O atom has moved 0.9 Å towards the defect's site. At a charge of +4, it has 2 O at 1.30 to 1.33 Å and 1 Nd at 2.51 Å, where O had 4 Nd at 2.35 Å (of which 3 Nd are now 2.77 to 3.50 Å away), and lies 1.0 Å off the site, and one O atom has moved 1.3 Å towards the defect's site.", "At a charge of +3, HSE06 leaves a force of 0.8 eV/Å, net of any in the perfect cell, on an atom of a localised state that misses being stable by 0.07 eV, so that state might gain up to some tenths of an eV by relaxing.", "No charge more positive than +4 was calculated, though it may reach one, so a level may be missing. Only the nearest neighbours are listed, so longer bonds may be left out.", "HSE06 often makes so wide a gap too narrow, by a few tenths of an eV or, in the widest, by over 2 eV, so levels may lie further from one edge or both than is given, and one just inside the true gap may be missed."], "on_the_method": {"known_error": "Only two deep acceptors' levels were checked, which were 0.06 and 0.13 eV deeper than measured."}}, "run_times": {"this_property": ["Our DFT code, r²SCAN single point (6 atoms, 96 k-points): 6 s on 4 vCPUs (AMD EPYC).", "Our DFT code, HSE06 single point with band energies (6 atoms, 75 k-points, bands at 5 k-points): 35 s on 16 vCPUs (AMD EPYC).", "Our DFT code, r²SCAN single point with band energies (6 atoms, 245 k-points, bands at 4 k-points): 8 s on 4 vCPUs (AMD EPYC).", "Our DFT code, r²SCAN DFPT Γ-point phonons, permittivity and Born charges with their ground state (6 atoms, 96 k-points, 384-point k-mesh for the field's response in a reduced basis, 864-point k-mesh for the sum of the electric susceptibility): 1.7 min on 4 vCPUs (Intel Xeon 6975P-C).", "pydefect, finite-size charge corrections, 29 runs: 2 to 3 s each on 4 vCPUs, summing to 62 s.", "Its runs, timed or not, include those on the perfect crystal, and the semilocal search for the defect's structures."]}}